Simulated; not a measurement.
{"formula": "Rb2ThPuS4", "space_group": "P2/m", "property": "band gap", "method": {"name": "HSE06, without phonons or spin–orbit coupling", "program": "dft", "known_error": "In our tests HSE06 left no gap in two magnets that are measured to have one of about 1 eV or more."}, "notes": ["The calculation keeps the crystal's symmetry, so it could miss a gap that needs orbitals or charges to order, or atoms to pair.", "The remaining notes are on the crystal's structure and ground state.", "A partly filled 5f shell has several states in r²SCAN, and a calculation can end in one that is up to 0.1 eV per atom above the lowest, with another gap and another ranking of the magnetic orders. In our tests, r²SCAN's volumes for metals with moments on plutonium ran from 6% too small to 10% too large.", "The ground state's moments on plutonium are the spins alone, without the orbital moments that spin–orbit coupling brings. The real moments on plutonium, and their order, may be quite different, and in many such metals they vanish.", "DFT can miss strong correlation in the 5f bands of plutonium, so the real states at the Fermi level may be quite different.", "r²SCAN+rVV10 can give a metal moments that are too large, or that the real one lacks, and can choose the wrong order."], "caution": "The crystal's structure or ground state is in some doubt; see the notes after the results.", "values": {"band_gap_eV": 0.0}, "structure": {"cell": {"a": 7.224, "b": 4.167, "c": 7.989, "beta": 107.41}, "sites": [["Rb", "1a", 0, 0, 0], ["Rb", "1e", 0.5, 0.5, 0], ["Th", "1f", 0, 0.5, 0.5], ["Pu", "1g", 0.5, 0, 0.5], ["S", "2m", 0.2289, 0, 0.7004], ["S", "2n", 0.2594, 0.5, 0.3019]], "relaxed_in": "r²SCAN+rVV10", "starting_structure": "a calculated one from the Alexandria database"}, "ground_state": {"method": "r²SCAN+rVV10", "program": "dft", "energy_above_hull_meV_per_atom": 44, "band_gap_eV": 0.0, "band_gap_with_spin_orbit_eV": 0.0, "magnetic_order": "antiferromagnetic", "kind_of_order_is_decided_in_this_method": false}, "notes_on_the_results": {"notes": ["The remaining notes are on the crystal's structure and ground state.", "The magnetic order is undecided, since the lowest states are too close to rank with confidence.", "Spin–orbit coupling takes the ground state's density of states at the Fermi level from 0.31 to 0.62 per eV per atom. So large a change may come from a sharp peak, and is then unreliable."]}, "run_times": {"this_property": ["HSE06 single point with band energies, 2 runs (16 atoms, 40 k-points, bands at 7 k-points, spin-polarised): 27 to 33 min each on 32 vCPUs (Intel Xeon).", "PBEsol+U single point, 3 runs (16 atoms, 6 k-points, spin-polarised): 16 to 21 s each on 4 vCPUs (Intel Xeon), summing to 54 s.", "PBEsol+U search for the lowest filling of the orbitals (16 atoms, 6 k-points, spin-polarised, light settings): 23 s on 4 vCPUs (Intel Xeon).", "Together these used 32 vCPU-hours."]}}